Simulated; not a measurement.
{"formula": "Ga4AsP3", "space_group": "P-43m", "property": "point defect", "of": {"defect": "As on Ga's site"}, "method": {"name": "HSE06 supercell at one k-point, with the atoms held where r²SCAN left them after a search in PBEsol, and corrected for its size", "program": "VASP 6.6.1, with our DFT code for the band gap and the permittivities, and pydefect 0.10.1 for the correction", "known_error": "This sort of defect wasn't checked systematically, but donors' levels deeper than 0.1 eV were 0.3 eV from measured ones on average, and anion vacancies' 0.5 eV."}, "notes": ["Only the nearest neighbours are listed, so longer bonds may be left out.", "The remaining notes are on the crystal's structure and ground state.", "The gap in r²SCAN is typically 20 to 30% too narrow, by our tests."], "structure": {"cell": {"a": 5.505}, "sites": [["Ga", "4e", 0.2542, 0.2542, 0.2542], ["As", "1a", 0, 0, 0], ["P", "3c", 0, 0.5, 0.5]], "relaxed_in": "r²SCAN", "starting_structure": "an ordered model of a disordered alloy, made by putting other elements into a structure from the Materials Project or the Crystallography Open Database and relaxing it with the learned potential PET-OMat"}, "values": {"host_band_gap_eV": 1.94, "stable_charges": [2, 1, 0], "transition_levels": [{"charges": "+2/+1", "above_valence_band_eV": 0.74, "below_conduction_band_eV": 1.2}, {"charges": "+1/0", "above_valence_band_eV": 1.11, "below_conduction_band_eV": 0.84}]}, "ground_state": {"method": "r²SCAN", "program": "our DFT code", "energy_above_hull_meV_per_atom": 6, "magnetic_order": "none"}, "notes_on_the_results": {"notes": ["Charges from +2 to −2 were calculated, in a supercell of 48 atoms whose images lie 9.5 Å apart. There, at one mean-value k-point, away from Γ, VASP relaxed 17 defect structures with PBEsol, and then, with r²SCAN, the best at each charge that the defect held. A relaxation stops, often at its first step in the second functional, once it is predicted to gain under 4 meV more in the first or 8 meV in the second, and that gain is counted. One that runs out of steps may have up to 50 meV left. The size correction (after Kumagai and Oba) uses a static permittivity of 11.8.", "VASP then ran HSE06 on five of the defect's structures and on the perfect cell, with the atoms held. Those are the states that were stable in r²SCAN or might become so, and the hybrid hasn't tested any other charge. The valence-band top is the perfect cell's highest level, moved by r²SCAN's step from its k-point to the true top, and the gap of 1.9 eV is HSE06's by our DFT code.", "As the Fermi level rises through the gap, the defect's charge goes from +2 to +1, then 0. (+2/+1) lies 0.74 eV above the valence-band top and 1.20 eV below the conduction-band bottom. (+1/0) lies 1.11 eV above the valence-band top and 0.84 eV below the conduction-band bottom. No negative state was found to be stable in the gap (though the crossing (0/−1) lies only 0.05 eV inside the conduction band).", "Counting from the valence-band top, the study from r²SCAN's energies, in the same gap, has (+2/+1) at 0.58 eV; (+1/0) at 1.00 eV; (0/−1) at 1.91 eV.", "At a charge of +2, it has 3 P at 2.36 Å and 1 As at 2.45 Å, where Ga had 3 P at 2.37 Å and 1 As at 2.42 Å. At a charge of +1, with one unpaired electron and 80% of the atoms' spin on three P and two As, it has 3 P at 2.44 Å and 1 As at 2.49 Å, where Ga had 3 P at 2.37 Å and 1 As at 2.42 Å. At a charge of 0, it has 3 P at 2.50 to 2.58 Å and 1 As at 2.53 Å, where Ga had 3 P at 2.37 Å and 1 As at 2.42 Å."]}, "run_times": {"this_property": ["Our DFT code, r²SCAN single point (8 atoms, 54 k-points): 8 s on 4 vCPUs (AMD EPYC).", "Our DFT code, HSE06 single point with band energies (8 atoms, 54 k-points, bands at 1 k-point): 14 s on 16 vCPUs (AMD EPYC).", "Our DFT code, r²SCAN single point with band energies (8 atoms, 108 k-points, bands at 4 k-points): 9 s on 4 vCPUs (AMD EPYC).", "Our DFT code, r²SCAN DFPT Γ-point phonons, permittivity and Born charges with their ground state (8 atoms, 5×5×5 k-mesh, 7×7×7 k-mesh for the density and further k-points of its own for the field's response): 32 s on 16 vCPUs (AMD EPYC).", "pydefect, finite-size charge corrections, 20 runs: 2 to 3 s each on 4 vCPUs, summing to 42 s.", "Its runs, timed or not, include those on the perfect crystal, and the semilocal search for the defect's structures."]}}